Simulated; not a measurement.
{"formula": "Tl2TeI6", "space_group": "P2_1/c", "property": "relaxed structure and ground state", "method": {"name": "PBE", "program": "VASP 6.6.1", "in_general": "The crystal is relaxed with density functional theory in VASP, a plane-wave PAW code, using PBE, a GGA functional, with spin. DFT starts from a learned potential's guess (PET-MAD or PET-OMat) where that lies near the starting structure, and from the starting structure too where the guess goes far. A few collinear magnetic orders are tried wherever a moment survives, and the relaxation keeps the starting symmetry unless such an order lowers it. All this is at 0 K, for perfectly ordered crystals, without zero-point energy, spin–orbit coupling, a Hubbard U or long-range dispersion forces. VASP gives the energies, forces and stresses, and our own optimiser moves the atoms and the cell, with the stress corrected for the finite cutoff.", "caveats": ["Spin–orbit coupling, which is left out, may narrow this gap. In our tests on 202 insulators with thallium, pooled over methods from PBE and r²SCAN to hybrids and G₀W₀, it took 0.15 eV off the gap in the median, and up to 1.0."]}, "values": {"volume_Å3_per_atom": 44.5, "density_g_per_cm3": 5.38, "formation_energy_eV_per_atom": -0.39, "band_gap_eV": 1.69, "least_direct_gap_eV": 1.78, "magnetic_order": "none"}, "structure": {"cell": {"a": 8.004, "b": 8.807, "c": 13.809, "beta": 124.63}, "sites": [["Tl", "4e", 0.2808, 0.1025, 0.7545], ["Te", "2a", 0, 0, 0], ["I", "4e", 0.1603, 0.0136, 0.2543], ["I", "4e", 0.2257, 0.7102, 0.0429], ["I", "4e", 0.354, 0.1814, 0.0475]], "relaxed_in": "PBE", "starting_structure": "a measured one from the Crystallography Open Database", "before_relaxation": {"space_group": "P2_1/c", "cell": {"a": 7.765, "b": 8.174, "c": 13.756, "beta": 124.2}, "sites": [["Tl", "4e", 0.2902, 0.0815, 0.7551], ["Te", "2a", 0, 0, 0], ["I", "4e", 0.1817, 0.0024, 0.2526], ["I", "4e", 0.2366, 0.7084, 0.025], ["I", "4e", 0.3555, 0.1926, 0.0439]]}}, "measured": ["Measured at an unlisted temperature: a = 7.765 Å, b = 8.174 Å, c = 13.756 Å and β = 124.20° (Journal of Alloys and Compounds 367, 115, 2004; COD 1533514). The relaxed volume is 10.9% larger. In the measured cell, the relaxed fractional coordinates put the farthest atom 0.30 Å from its measured place."], "notes_on_the_results": {"notes": ["Relaxed Tl₂TeI₆: space group P2_1/c, 18 atoms in the primitive cell, 44.50 Å³ per atom, 5.38 g/cm³", "Neighbours: Tl has 8 I at 3.52 to 3.91 Å [1 more I at 4.66 Å]. Te has 6 I (4 at 2.98 and 2 at 2.99 Å) [TeI₆ octahedron]. I1 has 1 Te at 2.98 Å and 2 Tl at 3.52 and 3.61 Å. I2 has 1 Te at 2.99 Å and 3 Tl (1 at 3.69, 1 at 3.85 and 1 at 3.91 Å). I3 has 1 Te at 2.98 Å and 3 Tl (1 at 3.63, 1 at 3.75 and 1 at 3.81 Å).", "DFT ends in this structure both from the starting structure and from a learned potential's guess.", "Formation energy: −0.390 eV per atom, from hcp Tl (space group P6_3/mmc), trigonal Te (space group P3_121) and solid I₂ (space group Cmce).", "Magnetism: no moments survive from a start with parallel spins.", "Band gap (PBE): 1.69 eV, indirect, from a point near k = (0.04, 0.24, −0.18) to the zone-boundary point k = (0.5, 0, 0). The least direct gap is 1.78 eV, at the zone-boundary point k = (0.5, 0, 0). Spin–orbit coupling, which is left out, may narrow this gap. In our tests on 202 insulators with thallium, pooled over methods from PBE and r²SCAN to hybrids and G₀W₀, it took 0.15 eV off the gap in the median, and up to 1.0. Here k is in the reciprocal axes of the conventional cell."]}, "run_times": {"this_calculation": ["VASP, PBE single point, 2 runs (18 atoms, 8 k-points, spin-polarised, light settings): 64 s to 1.7 min each on 32 vCPUs (AMD EPYC).", "The learned potential PET-OMat, finite-difference Hessian to precondition DFT's relaxation, 5 runs (18 atoms): 8 to 11 s each on 4 vCPUs (AMD EPYC), summing to 45 s.", "VASP, PBE relaxation, 5 runs (18 atoms): from 1.9 min (4 k-points, 3 steps) to 5.5 min (36 k-points, 3 steps) on 32 vCPUs (AMD EPYC), summing to 17 min.", "VASP, PBE single point with band energies (18 atoms, 12 k-points, bands at 109 k-points): 6.9 min on 32 vCPUs (AMD EPYC).", "Together these used 15 vCPU-hours."]}}